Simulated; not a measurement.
{"formula": "La2MgAs2", "space_group": "P4/mbm", "property": "Bader charges", "method": {"name": "r²SCAN+rVV10, with Bader's analysis of the density", "program": "our DFT code", "known_error": "In our tests on over 100 crystals, our DFT code's and VASP's mean charges of an element differed by 0.01 e in the median, and by about 0.3 e at most, in perchlorates, where our DFT code's match a calculation with all the electrons."}, "notes": ["A Bader charge is not an oxidation state: in a salt it's usually smaller, and in an alloy it also counts how the atoms share the space.", "Our own script averages the atoms' charges, and gives any maximum of the density on a bond between two like atoms of a non-metal or metalloid to those atoms.", "Electrons between the atoms, as in an electride, count as an atom's unless the density has a maximum there."], "structure": {"cell": {"a": 7.916, "c": 4.12}, "sites": [["La", "4g", 0.1514, 0.6514, 0], ["Mg", "2b", 0, 0, 0.5], ["As", "4h", 0.341, 0.841, 0.5]], "relaxed_in": "r²SCAN+rVV10", "starting_structure": "a calculated one from the Alexandria database"}, "values": {"mean_charges_e": {"La": 1.45, "Mg": 0.82, "As": -1.86}, "mean_basin_volumes_Å3": {"La": 23.2, "Mg": 16.8, "As": 33.0}}, "ground_state": {"method": "r²SCAN+rVV10", "program": "our DFT code", "energy_above_hull_meV_per_atom": 126, "magnetic_order": "none"}, "run_times": {"this_property": ["Our DFT code, r²SCAN+rVV10 single point with Bader charges (10 atoms, 350 k-points): 39 s on 4 vCPUs (Intel Xeon)."]}}